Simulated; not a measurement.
{"formula": "YZr9O20", "space_group": "P1", "property": "magnetic ground state among collinear orders", "method": {"name": "r²SCAN", "program": "dft", "known_error": "On insulators without a U in our tests, it told rightly whether a magnet has a net moment or is an antiferromagnet in 124 of 135, missed measured ordered moments by 0.4 μB on average, and gave an order to 9 of 22 that really have none. Its competing phases and elements may have used one too. Put on one zero, their energies agreed within 0.13 meV per atom in nine of ten, but about one magnetic run in fifty ended in another state."}, "notes": ["The moments are spins alone, and a site's is that within a sphere whose radius is about 0.4 of its atom's shortest bond.", "A label such as O3 counts that element's sites, in the structure's order.", "Where the moments lie on non-metals, the gap in r²SCAN can be far narrower than a hybrid functional's."], "caution": "Some of these results are doubtful; see the notes after them.", "values": {"magnetic_order": "ferromagnetic", "kind_of_order_is_decided_in_this_method": false, "net_moment_μB_per_formula_unit": 1.0, "magnetisation_T": 0.034, "site_moments_μB": {"O3": 0.34, "O9": 0.48, "O17": 0.05}, "list_of_orders": [{"order": "spins opposed in none of the O3–O9 pairs at 4.88 Å, none at 5.83 Å and all at 7.89 Å", "energy_meV_per_magnetic_atom": -0.4}, {"order": "spins opposed in none of the O3–O9 pairs at 4.88 Å, all at 5.83 Å and none at 7.89 Å", "energy_meV_per_magnetic_atom": -0.4}, {"order": "spins opposed in none of the O3–O9 pairs at 4.88 Å, all at 5.83 Å and all at 7.89 Å", "energy_meV_per_magnetic_atom": -0.4}, {"order": "spins opposed in all of the O3–O9 pairs at 4.88 Å, all at 5.83 Å and all at 7.89 Å", "energy_meV_per_magnetic_atom": -0.3}, {"order": "parallel spins", "energy_meV_per_magnetic_atom": 0}]}, "structure": {"cell": {"a": 6.464, "b": 7.267, "c": 8.12, "alpha": 76.77, "beta": 74.65, "gamma": 72.62}, "sites": [["Y", "1a", -0.0026, 0.0008, -0.0001], ["Zr", "1a", 0.1858, 0.3116, 0.6185], ["Zr", "1a", 0.2112, 0.7898, 0.6089], ["Zr", "1a", 0.3905, 0.6051, 0.2002], ["Zr", "1a", 0.4045, 0.0936, 0.1816], ["Zr", "1a", 0.601, 0.3941, 0.7995], ["Zr", "1a", 0.6006, 0.9007, 0.7898], ["Zr", "1a", 0.7851, 0.7031, 0.4004], ["Zr", "1a", 0.8134, 0.1934, 0.3972], ["Zr", "1a", 0.9775, 0.5065, 1.0006], ["O", "1a", 0.0204, 0.6669, 0.1707], ["O", "1a", 0.0776, 0.2283, 0.1443], ["O", "1a", 0.1198, 0.0687, 0.4626], ["O", "1a", 0.2014, 0.6027, 0.4557], ["O", "1a", 0.2366, 0.4705, 0.7799], ["O", "1a", 0.284, 0.0172, 0.7378], ["O", "1a", 0.3276, 0.8816, 0.0677], ["O", "1a", 0.411, 0.4016, 0.0518], ["O", "1a", 0.36, 0.2516, 0.3768], ["O", "1a", 0.4822, 0.8139, 0.3391], ["O", "1a", 0.5268, 0.679, 0.6587], ["O", "1a", 0.5765, 0.228, 0.6266], ["O", "1a", 0.623, 0.0831, 0.9413], ["O", "1a", 0.6684, 0.6289, 0.9438], ["O", "1a", 0.6975, 0.4669, 0.2626], ["O", "1a", 0.7512, 0.0328, 0.2465], ["O", "1a", 0.8262, 0.8791, 0.553], ["O", "1a", 0.8826, 0.4208, 0.5333], ["O", "1a", 0.9184, 0.3029, 0.8509], ["O", "1a", 0.9801, 0.8017, 0.8341]], "relaxed_in": "r²SCAN", "starting_structure": "a calculated one from the Materials Project"}, "ground_state": {"method": "r²SCAN", "program": "dft", "energy_above_hull_meV_per_atom": 70}, "notes_on_the_results": {"notes": ["By their coarse meshes of k-points, the list's energies can be several meV off.", "The lowest orders that were compared lie within 1 meV per magnetic atom of each other, so in this method the crystal would order only below about 10 K, if at all, unless other pairs of spins couple more strongly.", "The crystal's relaxation moved far from the starting structure.", "The magnetic order is undecided, since the lowest states are too close to rank with confidence. One of them has opposed spins and no net moment, and the values are for another.", "This is the lowest state found from 16 collinear starts. The list's distances and energies, per magnetic atom, are from rougher runs with fewer k-points, on the structure relaxed from parallel spins. With the full k-points, and relaxed only where that promised a gain, the best other state lies 0.1 meV per magnetic atom higher. The list leaves out further states, from −0.3 up. The atoms that count as magnetic here are 1/10 of the O."]}}